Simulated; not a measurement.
{"formula": "ErSc2In3Se6", "space_group": "C2/m", "property": "band gap", "method": {"name": "HSE06, without phonons or spin–orbit coupling", "program": "our DFT code", "known_error": "In our tests on six semiconductors with 4f electrons in the core, HSE06's gap was narrower than the measured one, mostly an edge of absorption, by 0.35 eV on average and by up to 0.6."}, "notes": ["Real 4f levels can lie within the gap, and absorb light below it.", "The gap with spin–orbit coupling isn't calculated, since our PAW files with 4f electrons in the core are only scalar-relativistic.", "Spin–orbit coupling, which is left out, may narrow this gap.", "Coordinates of k are in the reciprocal axes of the conventional cell.", "The remaining notes are on the crystal's structure and ground state.", "Er is calculated as trivalent, with its 4f electrons held in the core, so their moment and levels are left out. Its PAW file is pslibrary's, regenerated with an added f projector that was set by agreement with VASP."], "structure": {"cell": {"a": 6.847, "b": 11.845, "c": 7.963, "beta": 106.6}, "sites": [["Er", "2a", 0, 0, 0], ["Sc", "4g", 0, 0.3332, 0], ["In", "2d", 0, 0.5, 0.5], ["In", "4h", 0, 0.1633, 0.5], ["Se", "4i", 0.2769, 0, 0.7997], ["Se", "8j", 0.2395, 0.1718, 0.2041]], "relaxed_in": "r²SCAN+rVV10", "starting_structure": "a calculated one from the Alexandria database"}, "values": {"band_gap_eV": 0.68, "gap_type": "indirect", "valence_top_at": "zone-boundary point k = (0, 0, 0.5)", "conduction_bottom_at": "zone-boundary point k = (0, 1, 0)", "least_direct_gap_eV": 1.22, "least_direct_gap_at": "zone-boundary point k = (0, 0, 0.5)", "band_gap_with_spin_orbit_eV": null}, "ground_state": {"method": "r²SCAN+rVV10", "program": "our DFT code", "energy_above_hull_meV_per_atom": 39, "band_gap_eV": 0.44, "magnetic_order_without_4f_moments": "none"}, "run_times": {"this_property": ["Our DFT code, HSE06 single point with band energies (12 atoms, 48 k-points, bands at 4 k-points): 3.0 min on 16 vCPUs (AMD EPYC)."]}}